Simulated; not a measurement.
{"formula": "Ni3InSnS2", "space_group": "R-3m", "property": "a calculation that gave no result", "of": {"calculation": "magnetocrystalline anisotropy", "settings": {"functional": "r2SCAN", "self-consistent": false}}, "method": {"name": "magnetocrystalline anisotropy, for the crystal as relaxed in r²SCAN", "program": "dft"}, "caution": "The crystal's structure or ground state is in some doubt; see the notes after the results.", "structure": {"cell": {"a": 5.454, "c": 13.213}, "sites": [["Ni", "9d", 0.5, 0, 0.5], ["In", "3b", 0, 0, 0.5], ["Sn", "3a", 0, 0, 0], ["S", "6c", 0, 0, 0.278]], "relaxed_in": "r²SCAN", "starting_structure": "a calculated one from the Open Quantum Materials Database"}, "ground_state": {"method": "r²SCAN", "program": "dft", "energy_above_hull_meV_per_atom": 26, "magnetic_order": "ferromagnetic", "kind_of_order_is_decided_in_this_method": false}, "notes_on_the_results": {"notes": ["The anisotropy is not settled, since in r²SCAN the moments shrink to 0.09 μB or less, from 0.07 in the ground state.", "The remaining notes are on the crystal's structure and ground state.", "The crystal lies 26 meV per atom above another structure of this formula, one from OQMD in space group R-3m too but with its atoms arranged differently.", "The magnetic order is undecided, since the lowest states are too close to rank with confidence. DFT often gives a metal weak moments that the real one lacks, so this one's may not be real."]}, "run_times": {"this_calculation": ["r²SCAN single point with force-theorem magnetic anisotropy (7 atoms, 7×7×7 k-mesh, spin-polarised): 37 s on 4 vCPUs (AMD EPYC)."]}}